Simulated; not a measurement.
{"series": "One layer on MoSSe (S–Mo–Se from the bottom), antiparallel, on a common lattice", "what_changes": "the upper layer", "about": "These values are gathered from the members' own records, and the series may have further members that aren't given here. A pair of members is compared in the methods that have both. The methods disagree on it if two put it in opposite orders, each by more than any stated margin, and it's otherwise too close to tell if one is within that margin. Signs are counted likewise. A percentage is null where the mean size is within the margin. Agreement between methods doesn't show that they're right.", "quantities": [{"quantity": "the barrier to sliding out of the lower hollow, in meV per cell"}, {"quantity": "the binding energy, in meV/Å²"}, {"quantity": "the spacing in the lower hollow, in Å", "methods_and_checks": ["Plane-wave PAW DFT in VASP, for free-standing layers with static nuclei, each in its method's own structure. Any values in HSE06 or the RPA are instead single points on the r²SCAN+rVV10 structures. Each layer's type of structure is assumed, and it may never have been made in that form. r²SCAN+rVV10's steps are 10% off measured ones in bilayers and 20% in thicker stacks, for BN and dichalcogenides. It puts MoS₂'s above those of WS₂, MoSe₂ and WSe₂, where the one study of all four puts it lowest. Barriers, binding energies and gaps weren't checked against measurements, and the one wall's width that was is 51% too large. "], "members": [{"member": "MoSSe (Se–Mo–S from the bottom)", "r²SCAN+rVV10": 3.287, "LDA": 3.072}, {"member": "MoSSe (S–Mo–Se from the bottom)", "r²SCAN+rVV10": 3.188, "LDA": 2.983}, {"member": "WSSe (Se–W–S from the bottom)", "r²SCAN+rVV10": 3.292, "LDA": 3.08}, {"member": "WSSe (S–W–Se from the bottom)", "r²SCAN+rVV10": 3.2, "LDA": 3.002}, {"member": "boron phosphide", "r²SCAN+rVV10": 3.477, "LDA": 3.267}], "agreement": {"margin": 0.005, "all methods": {"on_each_member's_sign": {"agree": 5, "disagree": 0}, "on_each_pair's_order": {"agree": 9, "disagree": 0, "too_close_to_tell": 1}}, "LDA against r²SCAN+rVV10": {"on_each_member's_sign": {"agree": 5, "disagree": 0}, "on_each_pair's_order": {"agree": 9, "disagree": 0, "too_close_to_tell": 1}, "mean_difference": -0.208, "mean_absolute_difference_as_percent_of_the_mean_size": 6.3, "mean_absolute_difference_in_changes_between_members_as_percent_of_their_mean_size": 6.1}}}, {"quantity": "the gap in the hollow that is lower in r²SCAN+rVV10, in eV", "methods_and_checks": ["Plane-wave PAW DFT in VASP, for free-standing layers with static nuclei, each in its method's own structure. Any values in HSE06 or the RPA are instead single points on the r²SCAN+rVV10 structures. Each layer's type of structure is assumed, and it may never have been made in that form. r²SCAN+rVV10's steps are 10% off measured ones in bilayers and 20% in thicker stacks, for BN and dichalcogenides. It puts MoS₂'s above those of WS₂, MoSe₂ and WSe₂, where the one study of all four puts it lowest. Barriers, binding energies and gaps weren't checked against measurements, and the one wall's width that was is 51% too large. "], "members": [{"member": "MoSSe (Se–Mo–S from the bottom)", "r²SCAN+rVV10": 1.415, "LDA": 1.223, "HSE06": 1.86}, {"member": "MoSSe (S–Mo–Se from the bottom)", "r²SCAN+rVV10": 0.875, "LDA": 0.89, "HSE06": 1.232}, {"member": "WSSe (Se–W–S from the bottom)", "r²SCAN+rVV10": 1.378, "LDA": 1.268, "HSE06": 1.762}, {"member": "WSSe (S–W–Se from the bottom)", "r²SCAN+rVV10": 1.202, "LDA": 1.063, "HSE06": 1.58}, {"member": "boron phosphide", "r²SCAN+rVV10": 0.922, "LDA": 0.578, "HSE06": 1.163}], "agreement": {"margin": 0.02, "all methods": {"on_each_member's_sign": {"agree": 5, "disagree": 0}, "on_each_pair's_order": {"agree": 8, "disagree": 2}}, "LDA against r²SCAN+rVV10": {"on_each_member's_sign": {"agree": 5, "disagree": 0}, "on_each_pair's_order": {"agree": 8, "disagree": 2}, "mean_difference": -0.154, "mean_absolute_difference_as_percent_of_the_mean_size": 13.8, "mean_absolute_difference_in_changes_between_members_as_percent_of_their_mean_size": 52.1}, "HSE06 against r²SCAN+rVV10": {"on_each_member's_sign": {"agree": 5, "disagree": 0}, "on_each_pair's_order": {"agree": 9, "disagree": 1}, "mean_difference": 0.361, "mean_absolute_difference_as_percent_of_the_mean_size": 31.2, "mean_absolute_difference_in_changes_between_members_as_percent_of_their_mean_size": 28.3}}}, {"quantity": "the size of the change in the potential's step between the two hollow stackings, in mV", "methods_and_checks": ["Plane-wave PAW DFT in VASP, for free-standing layers with static nuclei, each in its method's own structure. Any values in HSE06 or the RPA are instead single points on the r²SCAN+rVV10 structures. Each layer's type of structure is assumed, and it may never have been made in that form. r²SCAN+rVV10's steps are 10% off measured ones in bilayers and 20% in thicker stacks, for BN and dichalcogenides. It puts MoS₂'s above those of WS₂, MoSe₂ and WSe₂, where the one study of all four puts it lowest. Barriers, binding energies and gaps weren't checked against measurements, and the one wall's width that was is 51% too large. "], "members": [{"member": "MoSSe (S–Mo–Se from the bottom)", "r²SCAN+rVV10": 18.3, "LDA": 22.3, "HSE06-D3(BJ)": 14.2}, {"member": "WSSe (Se–W–S from the bottom)", "r²SCAN+rVV10": 3.4, "LDA": 7.8, "HSE06-D3(BJ)": 2.9}, {"member": "WSSe (S–W–Se from the bottom)", "r²SCAN+rVV10": 15.9, "LDA": 20.5, "HSE06-D3(BJ)": 13.7}, {"member": "boron phosphide", "r²SCAN+rVV10": 86.8, "LDA": 79.5, "HSE06-D3(BJ)": 96.2}], "agreement": {"margin": 1.0, "all methods": {"on_each_member's_sign": {"agree": 4, "disagree": 0}, "on_each_pair's_order": {"agree": 5, "disagree": 0, "too_close_to_tell": 1}}, "LDA against r²SCAN+rVV10": {"on_each_member's_sign": {"agree": 4, "disagree": 0}, "on_each_pair's_order": {"agree": 6, "disagree": 0}, "mean_difference": 1.43, "mean_absolute_difference_as_percent_of_the_mean_size": 16.3, "mean_absolute_difference_in_changes_between_members_as_percent_of_their_mean_size": 14.3}, "HSE06-D3(BJ) against r²SCAN+rVV10": {"on_each_member's_sign": {"agree": 4, "disagree": 0}, "on_each_pair's_order": {"agree": 5, "disagree": 0, "too_close_to_tell": 1}, "mean_difference": 0.65, "mean_absolute_difference_as_percent_of_the_mean_size": 13.0, "mean_absolute_difference_in_changes_between_members_as_percent_of_their_mean_size": 16.7}}}]}